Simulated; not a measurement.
{"formula": "FeNi6Sn", "space_group": "P-6m2", "property": "magnetocrystalline anisotropy and orbital moments", "method": {"name": "r²SCAN with spin–orbit coupling, in the projected form, by second variation, summed by tetrahedra", "program": "dft", "known_error": "On 20 ferromagnetic metals in our tests, given their measured structures and orders, it had the measured easy direction for 16 and the anisotropy constant within a factor of two for 10, but another order can reverse its sign. r²SCAN has no unique form for spins that can tilt. On 60 random magnets with small cells, in the DFT code but with smearing, older PAW data and coarser k-meshes, the spin–orbit part in its multicollinear form, which we trust less, differed from the projected form's by a median of 21%, and had the other sign for 6. In the projected form, second variation came within 10% of self-consistent runs for 56 of the 58 of those that had both."}, "notes": ["The anisotropy field is 2K/M, the magnetic hardness is √(K/μ₀M²), and the bound on the energy product is for a coercivity as large as that field.", "The anisotropy is for 0 K, and includes the dipolar energy. We haven't tested the orbital moments against measurements.", "An element's sites are numbered as they come in the structure.", "The remaining notes are on the crystal's structure and ground state.", "r²SCAN puts the magnetic metals Cr, Fe and Co too low in energy beside many of their compounds, so one that has been made can seem unstable, most of all where that element is among its competing phases.", "r²SCAN can give a metal moments that are too large, or that the real one lacks, and can choose the wrong order."], "values": {"anisotropy_constant_MJ_per_m3": 1.07, "anisotropy_energy_meV_per_magnetic_atom": 0.09, "easy_axis": "c", "direction_is_clear_of_the_k_point_error": true, "anisotropy_field_T": 3.5, "magnetic_hardness_parameter": 1.52, "bound_on_the_energy_product_kJ_per_m3": 117, "spin_magnetisation_T": 0.77, "orbital_moments_μB": {"spins along c": {"Fe": 0.055, "Ni1": 0.038, "Ni2": 0.033}, "spins along a": {"Fe": 0.064, "Ni1": 0.034, "Ni2": 0.035}}}, "structure": {"cell": {"a": 5.13, "c": 4.132}, "sites": [["Fe", "1a", 0, 0, 0], ["Ni", "3j", 0.509, 0.491, 0], ["Ni", "3k", 0.8315, 0.1685, 0.5], ["Sn", "1d", "1/3", "2/3", 0.5]], "relaxed_in": "r²SCAN", "starting_structure": "a calculated one from the Alexandria database"}, "ground_state": {"method": "r²SCAN", "program": "dft", "energy_above_hull_meV_per_atom": 77, "magnetic_order": "ferromagnetic"}, "notes_on_the_results": {"notes": ["Spin–orbit coupling is added to the collinear state by second variation. In r²SCAN the spin moments within atomic spheres are Fe 3.30, Ni1 0.58, Ni2 0.55 μB. The magnetic atoms are taken to be those of Fe, Ni1 and Ni2.", "The easy axis is c. Spins at right angles to it, along a, cost 0.090 meV per magnetic atom more, so K = 1.07 MJ/m³, to within about 0.14 from the k-points and how they are summed.", "In meV per magnetic atom, the energy along a less that along c is made of +0.065 from spin–orbit coupling in second variation with smearing, +0.024 from removing the smearing and +0.001 from the dipolar fields between the atoms (without a sample's shape). Half the change in each element's spin–orbit energy is Fe −0.019, Ni +0.095, Sn −0.014. That splits what two elements cause together equally between them, and would add up to the first part if second order were exact.", "Orbital moments are means over a site's atoms, projected on orthogonalised (Löwdin) atomic orbitals, in second variation, and positive where parallel to the atom's spin.", "The dipolar part is summed over the spin density of the run without spin–orbit coupling. It leaves out each atom's field on itself, taking an atom to be all the points that lie nearest to it.", "In its projected form, r²SCAN sees the spin density only along the direction that is being tested, so a tilt of the spins away from that direction has no exchange field.", "The finest k-mesh has 15,552 points. The directions' energies are summed on it by tetrahedra, which have no smearing but converge more slowly with the k-mesh. The density, the spin and orbital moments and the elements' shares have a Gaussian smearing of 0.1 eV. The PAW data and the cutoff, of 561 eV, are the defaults of the DFT code."]}, "run_times": {"this_property": ["r²SCAN single point (8 atoms, 576 k-points, spin-polarised): 69 s on 4 vCPUs (Intel Xeon).", "NumPy and SciPy, dipolar sum over the spin density: 7 s on 4 vCPUs (Intel Xeon).", "r²SCAN single point with force-theorem magnetic anisotropy, continued from the converged state, 2 runs (8 atoms, 576 k-points, spin-polarised): 9.4 min (4,608-point k-mesh for the non-self-consistent bands) and 19 min (15,552-point k-mesh for the non-self-consistent bands) on 4 vCPUs (Intel Xeon).", "Together these used 2.0 vCPU-hours."]}}